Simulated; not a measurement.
{"formula": "Ti4AlC2", "space_group": "Cmcm", "property": "Bader charges", "method": {"name": "r²SCAN, with Bader's analysis of the density", "program": "our DFT code", "known_error": "In our tests on over 100 crystals, our DFT code's and VASP's mean charges of an element differed by 0.01 e in the median, and by about 0.3 e at most, in perchlorates, where our DFT code's match a calculation with all the electrons."}, "notes": ["Sites are numbered by element in the order of the structure's list, and are given only where an element's atoms differ by 0.05 e or more.", "A Bader charge is not an oxidation state: in a salt it's usually smaller, and in an alloy it also counts how the atoms share the space.", "Our own script averages the atoms' charges, and gives any maximum of the density on a bond between two like atoms of a non-metal or metalloid to those atoms.", "Electrons between the atoms, as in an electride, count as an atom's unless the density has a maximum there."], "caution": "The crystal's structure or ground state is in some doubt; see the notes after the results.", "structure": {"cell": {"a": 3.155, "b": 10.538, "c": 11.121}, "sites": [["Ti", "4a", 0, 0, 0], ["Ti", "4c", 0, 0.4117, 0.25], ["Ti", "8f", 0, 0.2581, 0.6024], ["Al", "4c", 0, 0.1104, 0.25], ["C", "8f", 0, 0.3651, 0.0591]], "relaxed_in": "r²SCAN", "starting_structure": "a calculated one from the Alexandria database"}, "values": {"mean_charges_e": {"Ti": 1.34, "Al": -1.25, "C": -2.05}, "charges_of_unlike_sites_e": {"Ti1": 1.61, "Ti2": 1.02, "Ti3": 1.36}, "mean_basin_volumes_Å3": {"Ti": 10.6, "Al": 22.4, "C": 13.9}}, "ground_state": {"method": "r²SCAN", "program": "our DFT code", "energy_above_hull_meV_per_atom": 75, "magnetic_order": "antiferromagnetic"}, "notes_on_the_results": {"notes": ["The remaining notes are on the crystal's structure and ground state.", "Only some starts reach its moments, and DFT often gives such a metal moments that the real one lacks, so this one's may not be real."]}, "run_times": {"this_property": ["Our DFT code, r²SCAN single point with Bader charges (28 atoms, 288 k-points, spin-polarised): 2.0 min on 16 vCPUs (AMD EPYC)."]}}